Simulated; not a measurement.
{"formula": "TaNb6Sn", "space_group": "Pm-3", "property": "plasma frequency and Fermi velocity", "method": {"name": "r²SCAN", "program": "The DFT code and BoltzTraP2 26.3.1", "known_error": "In our tests on 28 metals, its plasma frequencies missed the measured ones by 13% in the median and were mostly too high, most of all in the magnets Fe and FeSn, at 1.7 and 2.6 times the measured."}, "notes": ["BoltzTraP2 interpolated the bands from 226 irreducible k-points. The sums over the Fermi surface are at 300 K, without spin–orbit coupling. The plasma frequency is Drude's, unscreened. All electrons are taken to have one mean free path λ, which isn't calculated. Correlations that make electrons heavier are left out."], "values": {"plasma_frequency_eV": 2.72, "rms_fermi_velocity_1e5_m_per_s": 2.44, "resistivity_times_mean_free_path_1e-16_ohm_m2": 17.5}, "structure": {"cell": {"a": 5.288}, "sites": [["Ta", "1a", 0, 0, 0], ["Nb", "6f", 0.2426, 0, 0.5], ["Sn", "1b", 0.5, 0.5, 0.5]], "relaxed_in": "r²SCAN", "starting_structure": "a calculated one from the Open Quantum Materials Database"}, "ground_state": {"method": "r²SCAN", "program": "dft", "energy_above_hull_meV_per_atom": 0, "magnetic_order": "none"}, "notes_on_the_results": {"notes": ["On their own k-mesh, these sums have 0.88 states per eV and atom at the Fermi level."]}, "run_times": {"this_property": ["r²SCAN single point with band energies, 2 runs (8 atoms, 432 k-points): 11 s (bands at 38 k-points) and 14 s (bands at 88 k-points) on 4 vCPUs (AMD EPYC).", "r²SCAN single point with band energies, 3 runs (8 atoms, 432 k-points): from 9 s (bands at 226 k-points) to 16 s (bands at 320 k-points) on 16 vCPUs (AMD EPYC), summing to 35 s.", "BoltzTraP2, band interpolation and Boltzmann transport, 3 runs (8 atoms, 7 bands): from 3 s (88 irreducible k-points) to 5 s (226 irreducible k-points) on 4 vCPUs (AMD EPYC), summing to 12 s.", "Together these used 12 vCPU-minutes."]}}